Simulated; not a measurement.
{"formula": "Ge7Si9", "space_group": "Pm", "property": "electronic permittivity and Born charges", "method": {"name": "HSE06 perturbation theory, with the ions held, on the structure from r²SCAN", "program": "dft", "known_error": "In our tests of HSE06 on 19 crystals without moments, the electronic permittivity was typically 2% from the measured one, and at worst 35% too low."}, "notes": ["The structure's stability wasn't tested in HSE06."], "caution": "Some of these results are doubtful; see the notes after them.", "values": {"electronic_permittivity": null, "refractive_index": null, "principal_refractive_indices": null, "birefringence": null, "reflectance_below_the_gap": null, "electronic_polarisability_Å3_per_formula_unit": null, "electronic_permittivity_tensor": null, "born_charges_e": null}, "structure": {"cell": {"a": 11.069, "b": 3.915, "c": 15.656, "beta": 90}, "sites": [["Ge", "1a", 0, 0, 0], ["Ge", "1a", 0.0033, 0, 0.4967], ["Ge", "1a", 0.0076, 0, 0.2487], ["Ge", "1a", 0.1261, 0, 0.6267], ["Ge", "1a", 0.1308, 0, 0.8733], ["Ge", "1a", 0.4998, 0, 0.4986], ["Ge", "1a", 0.6266, 0, 0.6267], ["Ge", "1a", 0.6306, 0, 0.3724], ["Ge", "1b", 0.253, 0.5, 0.1226], ["Ge", "1b", 0.2568, 0.5, 0.6262], ["Ge", "1b", 0.3813, 0.5, 0.2502], ["Ge", "1b", 0.3837, 0.5, 0.9964], ["Ge", "1b", 0.7574, 0.5, 0.625], ["Ge", "1b", 0.8768, 0.5, 0.2483], ["Si", "1a", 0.1286, 0, 0.1228], ["Si", "1a", 0.1329, 0, 0.3737], ["Si", "1a", 0.5038, 0, 0.7532], ["Si", "1a", 0.5066, 0, 0.2467], ["Si", "1a", 0.5094, 0, 0.9981], ["Si", "1a", 0.6292, 0, 0.123], ["Si", "1a", 0.6314, 0, 0.8745], ["Si", "1a", 1.0005, 0, 0.7511], ["Si", "1b", 0.2536, 0.5, 0.3751], ["Si", "1b", 0.2565, 0.5, 0.8725], ["Si", "1b", 0.3753, 0.5, 0.4983], ["Si", "1b", 0.3824, 0.5, 0.7516], ["Si", "1b", 0.751, 0.5, 0.1225], ["Si", "1b", 0.7534, 0.5, 0.874], ["Si", "1b", 0.7551, 0.5, 0.3749], ["Si", "1b", 0.8739, 0.5, 0.9989], ["Si", "1b", 0.8781, 0.5, 0.4972], ["Si", "1b", 0.8799, 0.5, 0.7521]], "relaxed_in": "r²SCAN", "starting_structure": "a calculated one from the Open Quantum Materials Database"}, "ground_state": {"method": "r²SCAN", "program": "dft", "energy_above_hull_meV_per_atom": 9, "magnetic_order": "none"}, "notes_on_the_results": {"notes": ["Those differ slightly, which adds to the error of any difference between the runs, and can by itself fail a check.", "The numbers that follow are only as calculated, and are too unsure to count as results. The response to a field didn't converge with the k-points of our usual mesh, and no finer one was run.", "Electronic permittivity ε∞, with the ions held: 11.59 along b, and from 11.59 to 11.82 in the plane of a and c, with a mean of 11.67. Well below the gap and above the vibrations, the mean gives a refractive index of 3.416, and the birefringence is 0.034.", "Born charges in e, as means over directions, with their range over an element's sites: Ge +0.02 to +0.14, Si −0.10 to 0.00.", "Where the gap without exact exchange is narrow or closed, as it is here, HSE06's electronic permittivity can be far off.", "The remaining notes are on the crystal's structure and ground state.", "At its size, the gap in r²SCAN is typically 20 to 40% too narrow, by our tests, and can be under half the real one."]}, "run_times": {"this_property": ["HSE06 single point (32 atoms, 12 k-points): 1.7 min on 16 vCPUs (Intel Xeon).", "HSE06 DFPT permittivity and Born charges with their ground state (32 atoms, 12 k-points): 78 min on 32 vCPUs (Intel Xeon).", "r²SCAN DFPT permittivity and Born charges with their ground state, 2 runs (32 atoms): 5.0 min (12 k-points) and 18 min (36 k-points, 144-point k-mesh for the field's response in a reduced basis) on 16 vCPUs.", "r²SCAN DFPT permittivity and Born charges with their ground state (32 atoms, 162 k-points, 384-point k-mesh for the density and further k-points of its own for the field's response): 10 min on 32 vCPUs (Intel Xeon).", "Together these used 54 vCPU-hours."]}}